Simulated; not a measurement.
{"formula": "CrRh3", "space_group": "Pm-3m", "property": "Bader charges", "method": {"name": "r²SCAN, with Bader's analysis of the density", "program": "our DFT code", "known_error": "In our tests on over 100 crystals, our DFT code's and VASP's mean charges of an element differed by 0.01 e in the median, and by about 0.3 e at most, in perchlorates, where our DFT code's match a calculation with all the electrons."}, "notes": ["A Bader charge is not an oxidation state: in a salt it's usually smaller, and in an alloy it also counts how the atoms share the space.", "Our own script averages the atoms' charges, and gives any maximum of the density on a bond between two like atoms of a non-metal or metalloid to those atoms.", "Electrons between the atoms, as in an electride, count as an atom's unless the density has a maximum there.", "The remaining notes are on the crystal's structure and ground state.", "r²SCAN can give a metal moments that are too large, or that the real one lacks, and can choose the wrong order."], "structure": {"cell": {"a": 3.784}, "sites": [["Cr", "1a", 0, 0, 0], ["Rh", "3c", 0, 0.5, 0.5]], "relaxed_in": "r²SCAN", "starting_structure": "a calculated one from the Materials Project"}, "values": {"mean_charges_e": {"Cr": 1.03, "Rh": -0.34}, "mean_basin_volumes_Å3": {"Cr": 9.6, "Rh": 14.9}}, "ground_state": {"method": "r²SCAN", "program": "our DFT code", "energy_above_hull_meV_per_atom": 0, "magnetic_order": "antiferromagnetic"}, "notes_on_the_results": {"notes": ["The remaining notes are on the crystal's structure and ground state.", "An estimate puts this formula's other structure higher. It rests on a stored DFT result in our DFT code's r²SCAN."]}, "run_times": {"this_property": ["Our DFT code, r²SCAN single point with Bader charges (8 atoms, 9×9×9 k-mesh, spin-polarised): 9 s on 4 vCPUs (AMD EPYC)."]}}